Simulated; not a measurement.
{"formula": "Li2In2SiS6", "space_group": "Cc", "property": "an insulator's band gap by Slater's half-occupation idea, a semilocal stand-in for GW", "method": {"name": "the DFT-1/2 method, starting from the crystal as relaxed in r²SCAN", "program": "VASP 6.6.1; Quantum ESPRESSO 7.5 for the free atoms' tabulated potentials", "run_in": "PBEsol-1/2", "in_general": "Ferreira, Marques and Teles's method (2008) adds to PBEsol the change in an atom's potential on losing half an electron, cut off to give the widest gap. It is self-consistent, without spin–orbit coupling. Against Tran and Blaha's measured gaps (2017), ours average 0.3 eV too wide for 32 semiconductors (at worst 1.0), and too narrow for five wide-gap oxides (0.5), seven wide-gap halides (1.0), and copper(I) oxide and halides (0.9). Quantum ESPRESSO's atomic code gives that change in the potential, and VASP the levels. Our own scripts trim the change, add it to the PAW data, choose the shells and radii, and find the band edges.", "caveats": ["Its base functional and its rule for d shells were kept here partly because the alternatives overshot measured gaps further, and this crystal may have been among those compared."]}, "values": {"band_gap_in_PBEsol-1/2_in_eV": 3.45, "excess_of_the_least_direct_gap_over_the_band_gap_in_PBEsol-1/2_in_eV": 0}, "structure": {"cell": {"a": 12.17, "b": 7.077, "c": 12.15, "beta": 110.04}, "sites": [["Li", "4a", 0, 0.101, 0], ["Li", "4a", 0.2082, 0.2937, 0.6599], ["In", "4a", 0.0218, 0.4022, 0.3093], ["In", "4a", 0.344, 0.0694, 0.0046], ["Si", "4a", 0.2741, 0.2322, 0.2483], ["S", "4a", 0.0159, 0.2545, 0.4916], ["S", "4a", 0.2007, 0.2563, 0.0638], ["S", "4a", 0.2065, 0.0142, 0.7998], ["S", "4a", 0.2259, 0.4768, 0.3226], ["S", "4a", 0.3953, 0.2293, 0.6189], ["S", "4a", 0.4587, 0.2428, 0.3046]], "relaxed_in": "r²SCAN", "starting_structure": "a measured one from the Crystallography Open Database"}, "notes_on_the_results": {"notes": ["Band gap in PBEsol-1/2, by VASP, on the structure that r²SCAN gave: 3.45 eV, direct, at Γ.", "In plain PBEsol, the valence top's projection on the atoms' orbitals is 97% S p. Half an electron was taken from S 3p.", "The radius was scanned on a coarser k-mesh, where plain PBEsol gives a gap of 2.09 eV. With S 3p's potential cut off at 1.57, 1.83 and 2.14 Å, the gap is 3.15, 3.43 and 3.37 eV, so 1.93 Å was taken, at the peak of a curve through those.", "With the correction, the projection is 97% S p at the valence top, and 47% In s, 29% S p and 16% S s at the conduction bottom.", "Band gap in r²SCAN itself, by our DFT code in the ground state: 2.65 eV, direct, at Γ."]}, "run_times": {"this_calculation": ["VASP, PBEsol-1/2 ground state and band-edge search, with the coarser runs that choose the correction (22 atoms, 24 k-points): 7.8 min on 16 vCPUs (Intel Xeon)."]}}